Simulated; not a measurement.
{"formula": "Tl", "space_group": "P6_3/mmc", "property": "relaxed structure and ground state", "method": {"name": "r²SCAN+D3", "program": "dft", "in_general": "The crystal is relaxed with density functional theory in a plane-wave PAW code, using r²SCAN+D3, with spin. That is r²SCAN, a meta-GGA functional, with the D3(BJ) correction for dispersion forces. DFT starts from a learned potential's guess (PET-MAD or PET-OMat) where that lies near the starting structure, and from the starting structure too where the guess goes far. A few collinear magnetic orders are tried wherever a moment survives, and the relaxation keeps the starting symmetry unless such an order lowers it. All this is at 0 K, for perfectly ordered crystals, without zero-point energy, spin–orbit coupling or a Hubbard U. D3 adds an attraction between pairs of atoms, whose strength goes by their elements and their numbers of neighbours. It is used with Becke–Johnson damping and without its three-body term. D4 has one, but its pair terms differ too, since they depend on charges and have other fitted numbers. In the binding between layers, chains or molecules, that difference outweighed the triples in about half of 38 crystals that we compared. For some elements the pairs' strength can change abruptly with the number of neighbours, which put steps of up to 75 meV per atom in the energies of their measured crystals as we scaled the cells. Such steps turned up with Cr, Mn, Fe, Co, Ni, Ge, Mo, Tc, Ru, Pd, In, Sn, W, Re, Tl and Pb, though seldom with some of them."}, "notes": ["The dispersion term of r²SCAN+D3 can change abruptly with an atom's number of neighbours. As we scaled measured crystals' cells, this put steps of up to 6 meV per atom in the energies of some with Tl. We didn't check this crystal or its elements' references for such a step. One could make its cell and energy wrong."], "structure": {"cell": {"a": 3.501, "c": 5.522}, "sites": [["Tl", "2c", "1/3", "2/3", 0.25]], "relaxed_in": "r²SCAN+D3", "starting_structure": "a measured one from the Crystallography Open Database", "before_relaxation": {"space_group": "P6_3/mmc", "cell": {"a": 3.456, "c": 5.525}, "sites": [["Tl", "2c", "1/3", "2/3", 0.25]]}}, "values": {"volume_Å3_per_atom": 29.31, "density_g_per_cm3": 11.58, "formation_energy_eV_per_atom": 0.0, "band_gap_eV": 0.0, "magnetic_order": "none"}, "measured": ["Measured at 297 K: a = 3.456 Å and c = 5.525 Å (Wyckoff, Crystal Structures, volume 1, 1963; COD 9008519). The relaxed volume is 2.6% larger."], "notes_on_the_results": {"notes": ["Relaxed Tl: space group P6_3/mmc, 2 atoms in the primitive cell, 29.31 Å³ per atom, 11.58 g/cm³", "Neighbours: Tl has 12 Tl (6 at 3.42 and 6 at 3.50 Å) [anticuboctahedron].", "Formation energy: 0.000 eV per atom, from hcp Tl (space group P6_3/mmc).", "Magnetism: no moments survive from a start with parallel spins.", "Band gap (r²SCAN+D3): none, so it is a metal. The density of states at the Fermi level, averaged over about 0.1 eV, is 0.40 per eV per atom."]}, "run_times": {"this_calculation": ["r²SCAN+D3 single point (2 atoms, 196 k-points, spin-polarised): 3 s on 4 vCPUs (AMD EPYC).", "r²SCAN+D3 relaxation, 2 runs (2 atoms, 6 steps): 8 s (1,764 k-points) and 17 s (4,332 k-points) on 4 vCPUs (AMD EPYC).", "r²SCAN+D3 single point with band energies (2 atoms, 847 k-points, bands at 300 k-points): 5 s on 4 vCPUs (Intel Xeon).", "s-dftd3, D3 dispersion energies at several volumes (2 atoms): 1 s on 4 vCPUs (AMD EPYC).", "Together these used 2.3 vCPU-minutes."]}}